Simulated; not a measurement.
{"formula": "BaSi2O5", "space_group": "Pnma", "property": "point defect", "of": {"defect": "Fe on Si's site"}, "method": {"name": "r²SCAN supercell at one k-point, searched from several starting structures in PBEsol, relaxed in VASP, given its energies by single points in our DFT code, corrected for its size, and set against HSE06's band edges", "program": "VASP 6.6.1 for the supercells' structures, with our DFT code for their energies, our DFT code for the band edges and the permittivity, and pydefect 0.10.1 for the correction", "known_error": "Twenty-nine levels of Ti to Cu, nearly all in tetrahedral semiconductors, were 0.2 eV from measured ones on average, but both in gaps of over 3.5 eV were 0.8 too high; formation energies were 0.5 eV off for Schottky and Frenkel pairs, nearly all in halides, and a like calculation of neutral oxygen vacancies was 0.8 eV off. All those tests but the oxygen vacancies' had VASP's energies for the supercells, and not our DFT code's. The cells weren't relaxed again in our DFT code, which would usually change the energies only slightly. A capture's relaxation and emission peak are more sensitive to that."}, "notes": ["Charges from +2 to −4 were calculated, in a supercell of 128 atoms whose images lie 12.0 Å apart. There, at one mean-value k-point, away from Γ, VASP relaxed 35 defect structures with PBEsol, and then, with r²SCAN, the best at each charge that the defect held. A relaxation stops, often at its first step in the second functional, once it is predicted to gain under 4 meV more in the first or 8 meV in the second, and that gain is counted. One that runs out of steps may have up to 50 meV left. The size correction (after Kumagai and Oba) uses a static permittivity of 6.4 to 8.4 by axis.", "Where Fe has a partly filled d or f shell, its levels are less sure, since r²SCAN misplaces such a shell.", "The remaining notes are on the crystal's structure and ground state.", "The gap in r²SCAN is typically 20 to 30% too narrow, by our tests."], "caution": "Some of these results are doubtful; see the notes after them.", "structure": {"cell": {"a": 13.56, "b": 7.699, "c": 4.632}, "sites": [["Ba", "4c", 0.0437, 0.25, 0.2155], ["Si", "8d", 0.1834, 0.5481, 0.6378], ["O", "4c", 0.3383, 0.25, 0.0446], ["O", "8d", 0.0865, 0.0374, 0.7618], ["O", "8d", 0.219, 0.0541, 0.3458]], "relaxed_in": "r²SCAN", "starting_structure": "a measured one from the Crystallography Open Database"}, "values": {"host_band_gap_eV": 6.6, "stable_charges": [1, 0, -1, -2], "further_charges_may_be_stable": true, "transition_levels": [{"charges": "+1/0", "above_valence_band_eV": 1.25, "below_conduction_band_eV": 5.36}, {"charges": "0/-1", "above_valence_band_eV": 2.43, "below_conduction_band_eV": 4.17}, {"charges": "-1/-2", "above_valence_band_eV": 5.67, "below_conduction_band_eV": 0.94}], "formation_energy_with_fermi_level_at_valence_band_top_eV": {"+1": 0.35, "0": 1.6, "-1": 4.03, "-2": 9.7, "-3": 17.02}, "formation_energy_with_fermi_level_in_mid_gap_eV": 0.73, "growth_for_these_energies": {"favours_the_defect": "most", "chemical_potentials_from_elements_at_0_K_eV": {"Fe": -2.57, "Si": -6.99}, "in_equilibrium_with": ["O₂ gas at 1000 K and 1 bar", "solid Ba₂Si₃O₈ from the Materials Project", "solid Fe₂O₃ from the Materials Project"]}, "unpaired_electrons": {"+1": 3, "0": 4, "-1": 5, "-2": 4}, "capture_of_a_carrier": {"charge_before": 0, "captures": "electron", "zero_phonon_line_eV": 4.17, "relaxation_energy_eV": null, "mean_phonon_energy_meV": null, "huang_rhys_factor": null, "classical_barrier_to_nonradiative_capture_eV": null, "emission_peak_if_radiative_eV": null, "emission_width_at_300_K_eV": null}}, "ground_state": {"method": "r²SCAN", "program": "our DFT code", "energy_above_hull_meV_per_atom": 0, "magnetic_order": "none"}, "notes_on_the_results": {"notes": ["Aligned by the mean electrostatic potential, HSE06's valence-band top lies 0.82 eV below r²SCAN's, and its conduction-band bottom 0.31 eV above r²SCAN's, whose gap is 5.47 eV with the supercell's settings. Unless it is said below, a deep level stays put while those edges move, so its depth changes by that edge's shift.", "The formation energies and levels are from single points in our DFT code with r²SCAN, at the same k-point, on the structures that VASP relaxed: the perfect cell's and the defect's at charges of +2, +1, 0, −1, −2 and −3. The elements' energies are our DFT code's too, as the chemical potentials are. The structures, the spins, the orbitals that decide which states count and the relaxation that follows a capture are VASP's. So are r²SCAN's own gap and band edges above, and the energy by which the perfect crystal traps a carrier, which therefore compares only roughly with the energies here. Any other structure's energy is VASP's, plus the two codes' difference at the nearest of those charges.", "It isn't clear whether one of its orbitals shifts with a band edge from r²SCAN to HSE06, which leaves its level (+2/+1) unsettled.", "At a charge of −2, with four unpaired electrons and 92% of the atoms' spin on one Fe, it has 4 O at 1.86 to 2.00 Å, where Si had 4 O at 1.58 to 1.64 Å, and lies 0.3 Å off the site. At a charge of −1, with five unpaired electrons and 84% of the atoms' spin on one Fe, it has 4 O at 1.80 to 1.88 Å, where Si had 4 O at 1.58 to 1.64 Å. At a charge of 0, with four unpaired electrons and 84% of the atoms' spin on one Fe, it has 4 O at 1.68 to 1.82 Å, where Si had 4 O at 1.58 to 1.64 Å. At a charge of +1, with three unpaired electrons and 81% of the atoms' spin on one Fe, it has 4 O at 1.64 to 1.76 Å, where Si had 4 O at 1.58 to 1.64 Å. At a charge of +2, with two unpaired electrons and 66% of the atoms' spin on one Fe, it has 4 O at 1.62 to 1.74 Å, where Si had 4 O at 1.58 to 1.64 Å.", "At a charge of 0 the defect can capture an electron from the conduction-band bottom, which frees 4.17 eV. The energy that the atoms then give to phonons is too sensitive to the small forces that were left on the initial structure, so it isn't given, and nor is what follows from it. Any error in HSE06's gap passes into these energies. Transitions within Fe's own d or f shells weren't calculated.", "At a charge of +2, but for the move of the valence-band top to HSE06's, holes are bound hardly more deeply than in the perfect crystal, if at all, and may lie on the host. So that charge isn't counted. Whether a charge more positive than +1 is stable isn't known, since that turns on an energy that this method can't give.", "These numbers aren't settled, and are only for information. With the Fermi level at the valence-band top, the formation energy came out at −0.08 eV at a charge of +2. Counted from the valence-band top, the runs put the level (+2/+1) at 0.43 eV.", "O₂ is taken as no richer than at 1000 K and 1 bar, and all else is at 0 K. With the Fermi level less than 2.57 eV below the conduction-band bottom its energy is below zero, so it would form until it had pushed the Fermi level back.", "The size correction reaches 1.9 eV, so the energy at a charge of −3 is less sure. By this method, the last hole at a charge of +1 is bound hardly more deeply, if at all, than one that traps itself in the perfect crystal, which gains 1.07 eV with its self-interaction avoided. So it may belong or pass to the host, and that charge may not be stable. Only the nearest neighbours are listed, so longer bonds may be left out. HSE06 often makes so wide a gap too narrow, by a few tenths of an eV or, in the widest, by over 2 eV, so levels may lie further from one edge or both than is given, and one just inside the true gap may be missed. The edges' error also passes into the formation energies of charged states, and of those with a shallow or localised carrier."]}, "run_times": {"this_property": ["Our DFT code, r²SCAN single point, 8 runs: from 16 s (32 atoms, 24 k-points) to 8.7 min (128 atoms, 1 k-point, spin-polarised, charged cell) on 4 vCPUs, summing to 29 min.", "Our DFT code, HSE06 single point with band energies (32 atoms, 18 k-points, bands at 1 k-point): 2.4 min on 16 vCPUs (AMD EPYC).", "Our DFT code, r²SCAN single point with band energies (32 atoms, 48 k-points, bands at 4 k-points): 11 s on 16 vCPUs (AMD EPYC).", "Our DFT code, r²SCAN DFPT Γ-point phonons, permittivity and Born charges with their ground state (32 atoms, 24 k-points, further k-points of its own for the field's response): 73 s on 16 vCPUs (AMD EPYC).", "pydefect, finite-size charge corrections, 38 runs: 2 to 5 s each on 4 vCPUs, summing to 1.8 min.", "Its runs, timed or not, include those on the perfect crystal, and any on an element, but not those behind its hull of competing phases."]}}